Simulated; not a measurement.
{"property": "binding of a point defect to a dislocation", "host": "GaN", "host_structure": "wurtzite", "dislocation": "threading edge (a-type) dislocation", "burgers_vector": "1/3⟨11-20⟩, 3.18 Å long", "line": "[0001]", "glide_plane": "{1-100}", "form": "8 ring (rings as seen along the line), which in r²SCAN lies 0.12 eV/Å above the lowest form found", "defect": "Sn in place of Ga", "series": ["Substitutes for Ga, and its vacancy, at the threading edge (a-type) dislocation (8 ring) in GaN, by defect", "Sn in place of Ga at the dislocations of GaN, by dislocation"], "definition": "The defect's energy in the perfect crystal less that at its best place found at the core, each over the same cell without it, so that a positive value means attraction. The defect is defined by the atoms added and removed, and may take any shape. The main value has the Fermi level at the middle of each method's own gap, and on each side the charge that HSE06 makes stable there, among those found. The cores' own bands keep their filling.", "cell": "A periodic cell of 680 atoms, 10.4 Å long along the line, has two straight dislocations of opposite sign. Each lies 18 Å from the nearest other, and the cell was strained to cancel its mean stress, except along the line. One dislocation takes the defect.", "method": "Plane-wave PAW DFT in our DFT code, at 0 K, with no vibrations or spin–orbit coupling. Every run has a cutoff of 330 eV (the middle of its fade, and below the program's default for many elements) and Gaussian smearing of 0.01 eV. r²SCAN relaxed the structures, at its own lattice. The values in HSE06 and a dielectric-dependent r²SCAN hybrid (18.4% exact exchange, which is 1/ε∞ in r²SCAN) are single points on those. Each supercell's energy follows our DFT code's search for lower electronic states, magnetic ones included. The reference is a perfect supercell of 672 atoms with the same length along the line. Forces are under 0.02 eV/Å, at the k-point (¼, ¼, ¼). Charged cells have Kumagai and Oba's correction, with r²SCAN's static permittivity (a mean of 9.9), and the two cells are aligned by the potential at the atoms farthest from the cores. A charge counts only where our own test finds its carriers bound to the defect, and not spread through the cell or along a core. A carrier that only a hybrid's own relaxation would trap is missed.", "search": "At the core the learned potential PET-MAD made 61 relaxations, from unlike sites and from random leaps. At each charge of the main search another learned potential relaxed 40 starts. DFT relaxed 28 structures: the lowest of those and some sites picked for their strain or bonding, and at other charges its own lowest and some with a bond opened. The perfect crystal was searched likewise, with 3 in DFT.", "known_errors": "This kind of calculation missed its small check against measurements. In Si, r²SCAN binds neutral O 44% and neutral B 90% more strongly than measured, and neutral Au 53% more weakly, though measurements average over sites. A weaker check of sites, mostly against images of nitride alloys, passed with 9 of 10: in eight cases in GaN, AlN and diamond (four from one experiment) r²SCAN puts the solute on the observed side of the core, as its size alone would, and in GaN it picks the dislocation that gathers more Al, but not the one that gathers more Mg. Binding energies in other hosts, and the charge levels, are unchecked. In 15 repeats, a cell with 1.8 times the atoms changed r²SCAN's binding by 0.025 eV (3%) on average, and by up to 0.08 eV (20%) for a charged dopant in GaAs. In 5, a longer line changed it by 0.016 eV (1%) on average. In 29 random cases, two searches from different seeds, one twice as wide and neither with exchanges of atoms, gave main values within 0.05 eV in 25. For a vacancy and an interstitial in SiC they differed by 0.6 and 0.7 eV (19 and 66%). In 6 cases the energy at some charge differed by over 0.1 eV, so the other charges and the levels are less sure. On 67 bindings in 14 semiconductors, r²SCAN in VASP differed by 0.024 eV (2%) on average, and at most by 0.18 eV (43%), for Cu in InP. That leaves out five in which VASP ended in another spin state, and those in which it gave no value. In 58 tests of r²SCAN, PBEsol and RPBE on small cells, these settings gave forces within 0.5% of those at 600 eV with the default cores.", "doubts": ["Some of these results are doubtful; see the notes after them."], "charge": {"at_the_core": 1, "in_the_perfect_crystal": 1}, "binding_energy_eV": {"r²SCAN": 1.22, "HSE06": 1.16, "dielectric-dependent r²SCAN hybrid": 1.2}, "agreement": "All find attraction. They span 0.06 eV, or 5% of their mean size.", "by_charge": {"+2": {"r²SCAN at the core": "leaves holes in a band", "r²SCAN in the perfect crystal": "not calculated"}, "+1": {"r²SCAN at the core": "5 N at 2.13–2.40 Å, 0.0 μB", "r²SCAN in the perfect crystal": "4 N at 2.04–2.05 Å, 0.0 μB", "binding_eV": {"r²SCAN": 1.22, "HSE06": 1.16}}, "0": {"r²SCAN at the core": "3 N at 2.04–2.21 Å, 1.0 μB", "r²SCAN in the perfect crystal": "leaves electrons in a band"}, "−1": {"r²SCAN at the core": "3 N at 2.07–2.24 Å, 0.0 μB", "r²SCAN in the perfect crystal": "leaves electrons in a band"}, "−2": {"r²SCAN at the core": "3 N + 1 Ga at 2.16–2.63 Å, 1.0 μB, but not stable while the clean core is neutral, so the core itself may hold these carriers", "r²SCAN in the perfect crystal": "not calculated"}, "−3": {"r²SCAN at the core": "3 N + 1 Ga at 2.16–2.64 Å, 0.0 μB, but not stable while the clean core is neutral, so the core itself may hold these carriers", "r²SCAN in the perfect crystal": "not calculated"}}, "charge_levels": {"about": "Transitions between the charges that count, in eV above the perfect crystal's valence edge, so with no shallow, hydrogen-like ones. HSE06 has only the charges that r²SCAN makes stable, or nearly so, in or near its gap, at the core or in the crystal. The core's are given only within the window in which the clean core stays neutral, as judged by the clean array's bands and by opening or forming a bond to trap two carriers, with like trials of one. Here it's narrowed by a deeper trap, which separate runs found by relaxing a guest's charged form without the guest.", "r²SCAN": {"crystal's_gap": 2.37, "in_the_perfect_crystal": "none found", "window": [0.5, 2.03], "at_the_core": {"+1/−1": 1.41}, "binding_eV_with_the_Fermi_level_at_the_window's_ends": [1.22, 2.45]}, "HSE06": {"crystal's_gap": 3.21, "in_the_perfect_crystal": "none found", "window": [0.65, 2.76], "at_the_core": {"+1/−1": 1.99}, "binding_eV_with_the_Fermi_level_at_the_window's_ends": [1.16, 2.71]}}, "by_place": {"about": "r²SCAN's binding at each unlike place that it relaxed, with the charge +1 there and in the perfect crystal.", "columns": ["x from the core's middle (Å)", "y", "the clean site's volume (% over the crystal's)", "nearest atoms", "binding (eV)"], "rows": [[1.6, 1.4, 10.7, "5 N at 2.13–2.40 Å", 1.22], [-1.8, 1.5, 10.4, "5 N at 2.12–2.48 Å", 1.13], [-0.1, 2.4, 15.6, "4 N at 2.08–2.22 Å", 0.86], [-0.2, 2.4, 15.6, "4 N at 2.04–2.44 Å", 0.83], [-0.2, 2.4, 15.6, "4 N at 2.04–2.44 Å", 0.53], [-12.0, 0.3, -1.0, "4 N at 2.04–2.05 Å", -0.05, "between the dislocations"], [0.0, -0.2, 6.8, "4 N at 2.02–2.17 Å", -0.35], [1.4, -1.4, -8.3, "4 N at 1.97–2.02 Å", -0.37]]}, "structures_in_r²SCAN": {"about": "Of the main states. Atoms are given in Å from the guest, with z along the line, and at the core y normal to {1-100}. The crystal's nearest neighbours are 1.95 Å apart. A Löwdin charge depends on its basis, and suits only a comparison of the two places.", "clean_core": {"period_ang": 5.18, "in_5.18_ang_of_line": {"rings_of_3_4_5_or_7_atoms": {}, "atoms_without_their_four_usual_neighbours": {"Ga bonded to 3 N": 1, "N bonded to 3 Ga": 1}}, "shortest_and_longest_bonds_ang": {"Ga–N": [1.82, 2.22]}, "least_and_greatest_bond_angle_deg": [90, 129]}, "at_the_core": {"ang_from_the_core's_middle": 2.2, "side": "away from the extra half-plane (stretched)", "clean_site's_Voronoi_volume_percent_over_the_crystal's": 10.7, "clean_site's_neighbours": {"N": 4}, "electron's_potential_energy_at_the_clean_site_over_the_far_atoms'_eV": -0.35, "nearest_atoms": "5 N at 2.13–2.40 Å", "ang_off_its_site": 0.26, "host_atoms_that_moved_over_0.3_bonds": 0, "Lowdin_charge_e": 1.44, "moment_added_to_the_cell_muB": 0.0, "charge_correction_eV": 0.05, "atoms": ["Sn 0.00 0.00 0.00", "N 0.17 0.09 2.12", "N 1.13 -1.71 -0.59", "N 1.83 1.13 -0.54", "N -1.89 1.05 -0.51", "N -1.54 -1.77 -0.53", "Ga -0.17 -2.95 0.09", "N 0.25 0.06 -3.08", "Ga 1.10 -1.69 -2.53", "Ga 1.86 1.16 -2.51", "Ga -1.97 1.07 -2.47", "Ga 1.06 -1.67 2.71", "Ga -1.79 2.91 0.12", "Ga 1.72 2.98 0.10", "Ga 1.85 1.16 2.71"]}, "in_the_perfect_crystal": {"nearest_atoms": "4 N at 2.04–2.05 Å", "ang_off_its_site": 0.0, "host_atoms_that_moved_over_0.3_bonds": 0, "Lowdin_charge_e": 1.46, "moment_added_to_the_cell_muB": 0.0, "charge_correction_eV": 0.06, "atoms": ["Sn 0.00 0.00 0.00", "N -1.67 -0.97 -0.66", "N 0.00 1.93 -0.66", "N 1.67 -0.97 -0.66", "N 0.00 0.00 2.05", "N 0.00 0.00 -3.19", "Ga 1.62 -0.94 -2.63", "Ga -1.62 -0.94 -2.63", "Ga 0.00 1.87 -2.63", "Ga -1.63 -0.94 2.64", "Ga 0.00 1.88 2.64", "Ga 1.63 -0.94 2.64", "Ga -1.63 2.81 0.02", "Ga -3.25 0.01 0.02", "Ga 3.25 0.01 0.02", "Ga 1.62 -2.81 0.02", "Ga 1.63 2.81 0.02", "Ga -1.62 -2.81 0.02"]}}, "notes_on_the_results": {"doubts": ["With the guest replaced by Ga again, the dislocation relaxed up to 0.41 eV below the clean cell in r²SCAN. In every method such a fall is taken off the binding of each state whose core has changed in that way, which the main one's hasn't. A state that is only about halfway there is unsure by the whole fall, and a level includes any difference between its two charges' falls."]}, "run_times": ["r²SCAN relaxation of the host alone in the dipole's cell, with a search for lower electronic states, in our DFT code (680 atoms): 1,029 s on 32 vCPUs (AMD EPYC).", "a search of a defect's sites and shapes, with the learned potential PET-MAD, 2 runs (672 to 680 atoms): 266 to 364 s each on 16 vCPUs (AMD EPYC).", "r²SCAN relaxation of the defect in the dipole's cell, with a search for lower electronic states, in our DFT code, 28 runs (680 atoms): 38 to 159 s each on one H100.", "relaxations with a learned potential, and not DFT, 9 runs (672 to 680 atoms): 6 to 40 s each on one shared H100.", "r²SCAN relaxation of the host after the guest has left, in the dipole's cell, with a search for lower electronic states, in our DFT code, 6 runs (680 atoms): 40 to 66 s each on one H100.", "HSE06 single point of the defect in the dipole's cell, with a search for lower electronic states, in our DFT code, 3 runs (680 atoms): 87 to 89 s each on one H100.", "HSE06 single point of the host alone in the dipole's cell, with a search for lower electronic states, in our DFT code (680 atoms): 77 s on one H200.", "HSE06 single point of the host after the guest has left, in the dipole's cell, with a search for lower electronic states, in our DFT code, 2 runs (680 atoms): 84 s each on one H100.", "r²SCAN relaxation of carriers that the clean core traps, in the dipole's cell, with a search for lower electronic states, in our DFT code, 2 runs (680 atoms): 3,060 to 13,334 s each on 32 vCPUs (AMD EPYC).", "r²SCAN relaxation of carriers that the clean core traps, in the dipole's cell, with a search for lower electronic states, in our DFT code, 7 runs (680 atoms): 47 to 89 s each on one H100.", "HSE06 single point of carriers that the clean core traps, in the dipole's cell, with a search for lower electronic states, in our DFT code (680 atoms): 86 s on one H100.", "dielectric-dependent r²SCAN hybrid single point of the defect in the dipole's cell, with a search for lower electronic states, in our DFT code (680 atoms): 111 s on one H100.", "dielectric-dependent r²SCAN hybrid single point of the host alone in the dipole's cell, with a search for lower electronic states, in our DFT code (680 atoms): 110 s on one H100.", "r²SCAN relaxation of the host alone in the perfect supercell, with a search for lower electronic states, in our DFT code (672 atoms): 531 s on 32 vCPUs (AMD EPYC).", "r²SCAN relaxation of the defect in the perfect supercell, with a search for lower electronic states, in our DFT code, 3 runs (672 atoms): 38 to 103 s each on one H100.", "HSE06 single point of the defect in the perfect supercell, with a search for lower electronic states, in our DFT code (672 atoms): 82 s on one H100.", "HSE06 single point of the host alone in the perfect supercell, with a search for lower electronic states, in our DFT code (672 atoms): 81 s on one H100.", "dielectric-dependent r²SCAN hybrid single point of the defect in the perfect supercell, with a search for lower electronic states, in our DFT code (672 atoms): 107 s on one H100.", "dielectric-dependent r²SCAN hybrid single point of the host alone in the perfect supercell, with a search for lower electronic states, in our DFT code (672 atoms): 99 s on one H200."]}